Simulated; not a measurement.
{"formula": "C17H16O4S2", "space_group": "C2/c", "property": "relaxed structure and formation energy", "method": {"name": "r²SCAN+rVV10", "program": "dft", "known_error": "On molecular and organic crystals with hydrogen in our tests, none with a Hubbard U, it put 14 formation energies 0.1 eV per atom below their measured enthalpies, and made volumes 5% too small, on average. Its competing phases and elements may have used any of our builds. Put on one zero, their energies agreed within 0.13 meV per atom in nine of ten, but about one magnetic run in fifty ended in another state."}, "notes": ["The hull is built from a list of measured and predicted phases of these elements, in the same method. Most of those were relaxed by a learned potential and then loosely by DFT, which in a few left the potential's cell as it was.", "The formation energy leaves out zero-point energy, which matters with so much hydrogen.", "The cohesive energy is relative to free atoms, and not to free molecules.", "An organic compound can lie far above the hull and still keep, since its bonds change only over high barriers.", "The groups are judged by their atoms' distances, and leave out bonds to metals.", "A label such as C1 counts that element's sites, in the structure's order.", "The formation energy is relative to graphite, H₂ molecules, O₂ molecules and orthorhombic S₈.", "Our list of phases has no other structure of this formula, so none was compared.", "In a crystal of molecules, the gap in r²SCAN+rVV10 was typically 35 to 45% narrower than by G₀W₀ in our tests."], "structure": {"cell": {"a": 15.361, "b": 11.759, "c": 8.66, "beta": 105.41}, "sites": [["C", "4e", 0, 0.0784, 0.25], ["C", "8f", 0.042, 0.1956, 0.9976], ["C", "8f", 0.0524, 0.304, 0.9582], ["C", "8f", 0.1162, 0.3463, 0.8751], ["C", "8f", 0.1174, 0.4633, 0.8443], ["C", "8f", 0.1743, 0.2748, 0.8191], ["C", "8f", 0.1747, 0.4923, 0.26], ["C", "8f", 0.2308, 0.3192, 0.7334], ["C", "8f", 0.2311, 0.4356, 0.7037], ["H", "8f", 0.0072, 0.3667, 0.9872], ["H", "8f", 0.0532, 0.0247, 0.2263], ["H", "8f", 0.0818, 0.1237, 0.9774], ["H", "8f", 0.0731, 0.4802, 0.387], ["H", "8f", 0.1737, 0.1838, 0.8388], ["H", "8f", 0.1742, 0.4017, 0.2376], ["H", "8f", 0.226, 0.0309, 0.3669], ["H", "8f", 0.2265, 0.2363, 0.3141], ["O", "8f", 0.0923, 0.2581, 0.3887], ["O", "8f", 0.1022, 0.0743, 0.536], ["S", "8f", 0.0485, 0.1581, 0.4284]], "relaxed_in": "r²SCAN+rVV10", "before_relaxation": {"source": "a measured one from the Crystallography Open Database", "space_group": "C2/c", "cell": {"a": 15.755, "b": 11.961, "c": 8.621, "beta": 103.73}, "sites": [["C", "4e", 0, 0.0791, 0.25], ["C", "8f", 0.041, 0.1965, 0.9958], ["C", "8f", 0.0511, 0.3034, 0.9599], ["C", "8f", 0.1154, 0.3471, 0.8774], ["C", "8f", 0.1179, 0.4629, 0.8521], ["C", "8f", 0.1727, 0.2779, 0.8199], ["C", "8f", 0.1764, 0.4919, 0.2717], ["C", "8f", 0.2307, 0.3236, 0.738], ["C", "8f", 0.2326, 0.4385, 0.7145], ["H", "8f", 0.0133, 0.359, 0.992], ["H", "8f", 0.0468, 0.0307, 0.229], ["H", "8f", 0.0725, 0.1339, 0.979], ["H", "8f", 0.0772, 0.4887, 0.39], ["H", "8f", 0.1694, 0.1957, 0.829], ["H", "8f", 0.1762, 0.4157, 0.255], ["H", "8f", 0.2283, 0.0315, 0.343], ["H", "8f", 0.2306, 0.2253, 0.301], ["O", "8f", 0.0911, 0.2538, 0.3851], ["O", "8f", 0.0973, 0.0741, 0.5328], ["S", "8f", 0.0471, 0.1571, 0.4266]]}}, "values": {"formation_energy_eV_per_atom": -0.155, "energy_above_hull_meV_per_atom": 240, "cohesive_energy_eV_per_atom": 4.92, "band_gap_eV": 2.92, "gap_is_direct": false, "least_direct_gap_eV": 2.96, "density_g_per_cm3": 1.53, "volume_Å3_per_atom": 9.67, "magnetic_order": "none", "covalent_groups_of_non_metals_per_formula_unit": {"C17H16O4S2": 1}, "dimensions_of_bonding": 0, "is_polar": false, "nearest_neighbours_Å": {"C–H": 1.08, "C–C": 1.34, "O–S": 1.44}, "neighbours": {"C1": "2 H at 1.09 Å (110° apart) and 2 S at 1.79 Å (S–C–S 117°)", "C2": "1 H at 1.08 Å, 1 C at 1.34 Å and 1 S at 1.74 Å (C–C–S 120°)", "C3, C5, C6, C7, C8 and C9": "1 H at 1.08 to 1.09 Å and 2 C at 1.34 to 1.45 Å (C–C–C 120 to 127°)", "C4": "3 C (2 at 1.40 and 1 at 1.45 Å)", "H1, H2, H3, H4, H5, H6, H7 and H8": "1 C at 1.08 to 1.09 Å", "O1 and O2": "1 S at 1.44 to 1.45 Å", "S": "2 O at 1.44 and 1.45 Å (119° apart) and 2 C at 1.74 and 1.79 Å"}, "lowest_mixture_of_other_formulas": [{"formula": "C", "share_of_atoms": 0.385}, {"formula": "H2O", "space_group": "R-3", "share_of_atoms": 0.308, "formation_energy_eV_per_atom": -1.067, "structure_is_from": "the Materials Project"}, {"formula": "CH4", "space_group": "I-43m", "share_of_atoms": 0.256, "formation_energy_eV_per_atom": -0.258, "structure_is_from": "the Materials Project"}, {"formula": "S", "share_of_atoms": 0.051}], "energy_above_that_mixture_meV_per_atom": 240}, "measured": ["Measured at 90 K: a = 15.755 Å, b = 11.961 Å, c = 8.621 Å and β = 103.73° (Wong et al., Acta Crystallographica C, 2008; COD 2016519). The relaxed volume is 4.4% smaller. In the measured cell, the relaxed fractional coordinates put every atom but H within 0.10 Å of its measured place, and every H within 0.23 Å. A measured place of H is often rough, above all where it was found with X-rays, which hardly see H and put it too near the atom that it is bonded to."], "notes_on_the_results": {"notes": ["DFT reaches this structure both by itself and after a learned potential has taken the relaxation's first steps. No distortion of lower symmetry was looked for, except any that an order of spins or orbitals brings, so the crystal may be unstable against one.", "The strongest bonds, judged by their lengths, form separate C₁₇H₁₆O₄S₂ groups, and the shortest contact between those is H–H at 2.14 Å. Between atoms other than H it is C–O at 3.25 Å.", "No moments survive from a start with parallel spins.", "The band gap is indirect, from Γ to a point near k = (0, 0.45, 0). At their nearest, the two edges' k-points lie 0.24 Å⁻¹ apart. The least direct gap lies at a point near k = (0.02, 0.31, 0). Here k is in the reciprocal axes of the conventional cell."]}, "run_times": {"relaxation_and_ground_state": ["The learned potential PET-MAD, first guess at the structure, which DFT may not use (78 atoms): 40 s on 4 vCPUs (AMD EPYC).", "r²SCAN+rVV10 single point, 2 runs (78 atoms, 12 k-points, spin-polarised): 12 to 14 s each on 16 vCPUs (AMD EPYC).", "r²SCAN+rVV10 relaxation, 4 runs (78 atoms): from 12 s (12 k-points, 2 steps) to 45 s (12 k-points, 16 steps) on 16 vCPUs (AMD EPYC), summing to 1.9 min.", "r²SCAN+rVV10 single point with band energies, 3 runs (78 atoms, 12 k-points): from 17 s (bands at 15 k-points) to 28 s (bands at 45 k-points) on 16 vCPUs (AMD EPYC), summing to 68 s.", "Together these used 58 vCPU-minutes."]}}